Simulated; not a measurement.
{"formula": "RbCuUS3", "space_group": "Cmcm", "property": "magnetic ordering temperature, exchange couplings and magnons", "method": {"name": "r²SCAN linear response, with a classical Monte Carlo", "program": "The DFT code and UppASD 6.0.2", "known_error": "Our tests had too few crystals with such spins to give its error."}, "notes": ["These values belong to the calculated collinear order, which may well not be the real one, and another order would have others.", "The spins are turned slightly, with all the electrons free to relax, and the energy is mapped on E = −Σ J e·e over pairs of unit vectors, so a positive J favours parallel spins.", "The response is on a k-mesh of 400 points, with 132 empty bands and a smearing of 0.1 eV.", "The Curie–Weiss temperature is much rougher than an ordering temperature, and can have the wrong sign where couplings compete.", "With the same couplings, quantum spins S would have mean-field and Curie–Weiss temperatures (S + 1)/S times as large as these classical ones.", "The remaining notes are on the crystal's structure and ground state.", "A partly filled 5f shell has several states in r²SCAN, and a calculation can end in one that is up to 0.1 eV per atom above the lowest, with another gap and another ranking of the magnetic orders.", "The ground state's moments on uranium are the spins alone, without the orbital moments that spin–orbit coupling brings. The real moments on uranium, and their order, may be quite different, or they may vanish.", "r²SCAN puts the filled 5f levels of uranium too high and the empty ones too low, so the real gap may be much wider than r²SCAN's.", "r²SCAN can choose the wrong magnetic order, or give one to a crystal that really has none."], "caution": "Some of these results are doubtful; see the notes after them.", "values": {"curie_temperature_K": null}, "structure": {"cell": {"a": 4.037, "b": 14.5, "c": 10.36}, "sites": [["Rb", "4c", 0, 0.2581, 0.25], ["Cu", "4c", 0, 0.5347, 0.25], ["U", "4a", 0, 0, 0], ["S", "4c", 0, 0.944, 0.25], ["S", "8f", 0, 0.3821, 0.5617]], "relaxed_in": "r²SCAN", "starting_structure": "a measured one from the Crystallography Open Database"}, "ground_state": {"method": "r²SCAN", "program": "dft", "energy_above_hull_meV_per_atom": 0, "magnetic_order": "ferromagnetic", "kind_of_order_is_decided_in_this_method": false}, "notes_on_the_results": {"notes": ["Because of the f moments of U, none of the figures below is given as a value.", "In this calculation it is an insulator. That is judged on a k-mesh, between whose points so narrow a gap may close. Its spins are U 2.00 μB, with what they induce around them. Spin–orbit coupling is left out, and the functional describes the f moments of U badly, so what follows may be far from the truth.", "The chief couplings in meV, each with the first atom's number of such neighbours: U–U +9.5 (2 at 4.04 Å), −0.5 (2 at 5.18 Å), +0.42 (4 at 6.57 Å), +0.01 (4 at 7.53 Å).", "All of one atom's couplings add up to: U +19.7 meV. The model fades them out between 7 and 14 Å, and each sum is of the faded ones, though the chief couplings are given whole.", "In the model this order is stable against every small turn, so no spiral, canting or other order lies lower.", "In a classical Monte Carlo (UppASD) it orders at 15 K, against 76 K in mean field. In one direction its order has next to no stiffness, since its layers or chains are hardly coupled or since couplings cancel, and a lone layer or chain of such spins never quite orders. So the Monte Carlo's figure is only an estimate: the temperature at which the order spreads across the finite sample that was simulated, or across one of its layers. Whether and where the real crystal orders would depend on its anisotropy and on quantum fluctuations, which are left out. The Curie–Weiss temperature is +76 K.", "Magnons, by UppASD's linear spin-wave theory without anisotropy: their band is 42 meV wide, and the stiffness D of ħω = Dq² is 12 meV Å², the geometric mean of three principal values that run from 1.9 to 170. That is an exchange stiffness A of 0.06 pJ/m.", "The remaining notes are on the crystal's structure and ground state.", "The magnetic order is undecided, since the lowest states are too close to rank with confidence.", "The magnetic order is in doubt, since the runs that ranked the orders may have filled the orbitals differently."]}, "run_times": {"this_property": ["r²SCAN single point with exchange couplings (12 atoms, 400 k-points, spin-polarised): 26 min on 16 vCPUs (AMD EPYC).", "UppASD, classical Heisenberg Monte Carlo temperature scan with the model's ground state and spin waves (2 spins and 74 couplings per cell, supercells of some thousands of spins): 29 s on 16 vCPUs (Intel Xeon).", "Together these used 7.1 vCPU-hours."]}}